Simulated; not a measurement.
{"material": "amorphous Sn₆₃Al₃₇ oxide", "family": "amorphous oxide semiconductors", "design": {"base": "Sn", "second": "Al", "second_percent": 37, "third": null, "third_percent": 0, "fourth": null, "fourth_percent": 0}, "nominal_atomic_percent": {"Al": 13.14, "O": 64.48, "Sn": 22.38}, "method": "One cell of this glass, which learned potentials quenched from the melt and DFT then relaxed. One cell's values scatter about the glass's. Springs kept the hot anions from pairing. So fast a quench leaves more disorder than a real glass has, and the composition may really crystallise or unmix. VASP then calculated the cells in r²SCAN+rVV10 at one k-point, without spin. A cell counts as relaxed if no force is over 0.15 eV/Å. A learned potential proposes how the ions follow a strain or a field, and directions in which it slides are pinned. That can leave one cell's modulus a fifth too high. The moduli are Voigt's averages, an upper bound. Neighbours are counted within 1.32 times the cation's usual distance to its three nearest anions, and their means are over the cations. The mean bond length averages each kind of bond's median. The formation energy is from the elements' crystals and molecules, whose runs had their own cutoff and k-meshes, with no correction. The electrons' responses are plain r²SCAN's. The spectrum is of independent electrons on a finer mesh, with the empty bands raised by HSE06's shift. Tauc's line is fitted where α is 30,000 to 200,000 per cm, and no gap is given where it ends well below the cells' lowest transitions. The index is at 633 nm, from ε∞ in a finite field, with that spectrum's dispersion.", "check_against_measurements": {"summary": "Against measurements on dense films and bulk glasses of oxides and oxynitrides, this method's mean error, and its root-mean-square error in a change, were: density 1% low and 5% (45 cases); Young's modulus 18% low and 21% (29 cases); index 1% high and 3% (34 cases); dielectric constant κ 3% low and 37% (76 cases); Tauc gap 13% low and 23% (31 cases, and 1 with no value). Over amorphous materials of all sorts, they were 1% high and 2% for 50 bond lengths, and 1% high and 13% for 53 coordination numbers. No formation energy or thermal conductivity was compared.", "properties": {"density": {"bar": "met", "least_change_taken_as_resolved": "12%"}, "Young's modulus": {"bar": "missed, with an error in a change of 21% (23% among films), against a bar of 11% and 64% for predicting no change", "least_change_taken_as_resolved": "26%"}, "refractive index": {"bar": "missed, with an error in a change of 4.1% among films, against a bar of 3.5% and 19% for predicting no change", "least_change_taken_as_resolved": "7%"}, "dielectric constant κ": {"bar": "missed, with an error in a change of 37% (45% among films), against a bar of 15% and 90% for predicting no change", "least_change_taken_as_resolved": "57%"}, "mean bond length": {"bar": "missed, with an error in a change of 2.7% among films, against a bar of 2% and 22% for predicting no change", "least_change_taken_as_resolved": "4%"}, "mean coordination number": {"bar": "missed, with an error in a change of 13% (15% among films), against a bar of 10% and 69% for predicting no change", "least_change_taken_as_resolved": "17%"}}}, "atoms_in_the_cell": {"Al": 14, "O": 67, "Sn": 23}, "density_g_per_cm3": 5.534, "youngs_modulus_gpa": 138.338, "mean_coordination": 5.324, "mean_bond_length_angstrom": 1.987, "formation_energy_ev_per_atom": -2.206, "bulk_modulus_gpa": 95.561, "shear_modulus_gpa": 54.952, "failures": [], "structure_from_the_learned_potential": {"cubic_cell_side_angstrom": 10.791, "positions_angstrom": {"Al": [[3.4, 0.558, 9.775], [8.196, 4.838, 7.365], [8.143, 9.929, 1.765], [2.776, 2.851, 0.207], [6.754, 0.189, 6.034], [0.167, 2.475, 2.063], [10.024, 6.583, 0.171], [10.591, 10.529, 2.629], [8.495, 1.544, 3.861], [9.02, 7.553, 6.23], [3.47, 6.001, 4.962], [6.655, 3.427, 5.605], [1.412, 8.96, 5.313], [5.28, 3.319, 9.733]], "O": [[8.623, 7.642, 10.396], [8.421, 0.756, 5.463], [0.33, 5.244, 10.344], [7.932, 3.217, 4.231], [1.751, 3.355, 1.693], [10.157, 1.384, 3.304], [5.379, 3.911, 8.088], [2.642, 7.655, 5.045], [6.546, 2.147, 10.425], [9.841, 1.95, 8.841], [2.686, 1.433, 3.719], [4.095, 9.729, 10.444], [5.95, 1.741, 5.612], [3.117, 2.133, 6.473], [1.658, 0.108, 9.272], [7.005, 5.154, 5.884], [7.147, 10.633, 7.713], [7.609, 0.662, 2.614], [3.881, 10.695, 8.099], [9.84, 10.143, 9.198], [3.735, 9.061, 2.688], [1.041, 0.643, 1.635], [7.636, 3.168, 1.694], [5.073, 7.071, 4.52], [1.446, 9.238, 7.139], [0.665, 6.063, 4.147], [7.114, 9.99, 0.244], [5.072, 2.815, 2.864], [5.863, 10.057, 4.826], [9.724, 10.407, 1.01], [7.209, 6.168, 8.148], [3.819, 2.275, 9.425], [2.766, 10.23, 5.378], [0.841, 6.648, 7.807], [9.235, 9.307, 3.102], [0.586, 7.777, 10.161], [6.42, 5.513, 2.704], [9.021, 4.442, 8.984], [8.736, 5.367, 0.802], [10.382, 4.065, 2.737], [3.257, 1.202, 0.65], [6.246, 8.292, 9.225], [4.256, 3.891, 0.406], [7.984, 3.107, 6.898], [0.943, 9.381, 3.53], [3.643, 7.124, 9.146], [1.273, 2.486, 10.096], [4.108, 5.971, 6.696], [4.998, 8.461, 6.792], [9.861, 2.374, 0.579], [10.498, 8.133, 5.447], [6.869, 8.66, 2.357], [2.236, 4.503, 8.635], [0.044, 3.627, 6.957], [8.748, 6.467, 3.583], [7.42, 7.792, 5.577], [5.402, 7.055, 0.7], [0.33, 0.776, 6.373], [5.09, 0.158, 1.967], [4.803, 3.951, 5.318], [9.029, 8.313, 7.776], [6.502, 4.662, 10.37], [0.115, 6.815, 1.731], [9.402, 5.838, 6.434], [2.312, 4.727, 5.665], [2.658, 5.969, 0.84], [3.297, 5.417, 3.233]], "Sn": [[1.368, 5.24, 2.336], [0.562, 5.472, 6.151], [5.308, 9.118, 1.141], [7.9, 9.512, 9.153], [2.967, 0.151, 2.292], [8.244, 3.498, 10.609], [6.897, 7.229, 3.697], [0.237, 3.729, 8.979], [3.639, 4.001, 7.185], [6.187, 1.763, 1.64], [4.369, 8.829, 8.625], [0.124, 8.574, 8.413], [9.542, 1.823, 6.857], [10.78, 0.767, 10.365], [6.95, 6.562, 10.144], [8.421, 4.626, 2.771], [1.987, 6.284, 9.679], [4.251, 8.972, 4.854], [4.576, 5.39, 1.667], [2.149, 0.441, 7.104], [4.22, 2.197, 4.613], [5.942, 6.665, 6.662], [10.412, 7.712, 3.438]]}}, "structure_relaxed_by_dft": {"cubic_cell_side_angstrom": 10.784, "positions_angstrom": {"Al": [[3.391, 0.547, 9.768], [8.193, 4.844, 7.36], [8.131, 9.922, 1.769], [2.774, 2.842, 0.201], [6.748, 0.193, 6.035], [0.175, 2.47, 2.069], [10.015, 6.584, 0.174], [10.581, 10.525, 2.634], [8.48, 1.542, 3.865], [9.021, 7.557, 6.231], [3.473, 5.997, 4.959], [6.651, 3.437, 5.6], [1.41, 8.952, 5.309], [5.282, 3.3, 9.716]], "O": [[8.613, 7.637, 10.401], [8.414, 0.758, 5.467], [0.327, 5.241, 10.341], [7.927, 3.217, 4.227], [1.752, 3.353, 1.684], [10.139, 1.385, 3.307], [5.377, 3.901, 8.074], [2.637, 7.647, 5.038], [6.549, 2.131, 10.405], [9.819, 1.948, 8.841], [2.686, 1.447, 3.701], [4.1, 9.72, 10.428], [5.949, 1.748, 5.607], [3.113, 2.135, 6.461], [1.649, 0.086, 9.281], [7.004, 5.163, 5.875], [7.145, 10.622, 7.712], [7.596, 0.66, 2.618], [3.871, 10.688, 8.088], [9.829, 10.144, 9.193], [3.721, 9.038, 2.672], [1.028, 0.662, 1.643], [7.634, 3.158, 1.692], [5.068, 7.067, 4.512], [1.451, 9.24, 7.132], [0.66, 6.057, 4.148], [7.1, 9.983, 0.249], [5.07, 2.83, 2.853], [5.85, 10.066, 4.818], [9.713, 10.404, 1.012], [7.203, 6.158, 8.152], [3.82, 2.259, 9.416], [2.764, 10.23, 5.366], [0.851, 6.652, 7.795], [9.229, 9.301, 3.102], [0.584, 7.771, 10.157], [6.423, 5.508, 2.708], [9.019, 4.442, 8.978], [8.727, 5.367, 0.799], [10.381, 4.064, 2.737], [3.244, 1.187, 0.648], [6.239, 8.277, 9.211], [4.261, 3.868, 0.4], [7.983, 3.12, 6.888], [0.948, 9.385, 3.522], [3.638, 7.127, 9.152], [1.279, 2.47, 10.07], [4.108, 5.969, 6.697], [4.989, 8.462, 6.779], [9.865, 2.39, 0.578], [10.491, 8.146, 5.441], [6.863, 8.652, 2.36], [2.237, 4.499, 8.632], [0.047, 3.619, 6.953], [8.746, 6.471, 3.574], [7.422, 7.795, 5.578], [5.402, 7.041, 0.715], [0.327, 0.782, 6.384], [5.082, 0.154, 1.977], [4.806, 3.96, 5.307], [9.029, 8.304, 7.782], [6.498, 4.646, 10.362], [0.121, 6.814, 1.726], [9.402, 5.84, 6.43], [2.315, 4.723, 5.659], [2.662, 5.955, 0.837], [3.293, 5.408, 3.236]], "Sn": [[1.369, 5.236, 2.335], [0.569, 5.467, 6.149], [5.301, 9.106, 1.142], [7.895, 9.497, 9.157], [2.955, 0.141, 2.291], [8.241, 3.492, 10.603], [6.897, 7.226, 3.703], [0.238, 3.729, 8.979], [3.636, 3.999, 7.178], [6.177, 1.76, 1.632], [4.367, 8.824, 8.611], [0.133, 8.583, 8.416], [9.531, 1.83, 6.859], [10.768, 0.767, 10.362], [6.945, 6.55, 10.146], [8.416, 4.624, 2.768], [1.985, 6.279, 9.676], [4.246, 8.968, 4.844], [4.583, 5.361, 1.677], [2.149, 0.445, 7.094], [4.225, 2.2, 4.604], [5.94, 6.668, 6.665], [10.413, 7.708, 3.431]]}}, "run_times": ["melt and quench on the learned potential PET-MAD-S 1.6 (with VASP's single points, to correct its pressure), 6 runs (96 to 104 atoms): 1,956 to 4,177 s each on 16 vCPUs (AMD EPYC, Intel Xeon).", "r²SCAN+rVV10 relaxation in VASP, 6 runs (96 to 104 atoms): 373 to 700 s each on 16 vCPUs (AMD EPYC, Intel Xeon).", "r²SCAN response to a field in VASP, 4 runs (96 to 104 atoms): 1,517 to 3,248 s each on 16 vCPUs (AMD EPYC).", "r²SCAN response to a field in VASP (again, by damped steps, as the Born charges had missed their sum rule) (104 atoms): 6,571 s on 16 vCPUs (AMD EPYC).", "r²SCAN+rVV10 force constants in VASP, 4 runs (96 to 104 atoms): 606 to 1,045 s each on 16 vCPUs (AMD EPYC, Intel Xeon).", "r²SCAN+rVV10 elastic constants in VASP, 6 runs (96 to 104 atoms): 1,143 to 2,423 s each on 16 vCPUs (AMD EPYC).", "HSE06 levels in VASP, 4 runs (96 to 104 atoms): 245 to 522 s each on 16 vCPUs (AMD EPYC).", "r²SCAN optical spectrum in VASP, 4 runs (96 to 104 atoms): 859 to 3,883 s each on 16 vCPUs (AMD EPYC, Intel Xeon)."]}